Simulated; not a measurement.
{"formula": "PrVGe3", "space_group": "P6_3/mmc", "property": "magnetic ordering temperature, exchange couplings and magnons", "method": {"name": "r²SCAN linear response, with a classical Monte Carlo", "program": "Our DFT code and UppASD 6.0.2"}, "notes": ["The spins are turned slightly, with all the electrons free to relax, and the energy is mapped on E = −Σ J e·e over pairs of unit vectors, so a positive J favours parallel spins.", "The Curie–Weiss temperature is much rougher than an ordering temperature, and can have the wrong sign where couplings compete.", "A coupling's neighbours are the number of such pairs that an atom of its first site has, on average.", "The remaining notes are on the crystal's structure and ground state.", "Pr is calculated as trivalent, with its 4f electrons held in the core, so their moment and levels are left out. Its PAW file is pslibrary's, regenerated with an added f projector that was set by agreement with VASP.", "r²SCAN can give a metal moments that are too large, or that the real one lacks, and can choose the wrong order."], "caution": "Some of these results are doubtful; see the notes after them.", "structure": {"cell": {"a": 6.236, "c": 5.776}, "sites": [["Pr", "2c", "1/3", "2/3", 0.25], ["V", "2a", 0, 0, 0], ["Ge", "6h", 0.803, 0.606, 0.25]], "relaxed_in": "r²SCAN", "starting_structure": "a calculated one from the Materials Project"}, "values": {"neel_temperature_without_4f_moments_K": 687, "mean_field_temperature_without_4f_moments_K": 1060, "curie_weiss_temperature_without_4f_moments_K": -370, "model_keeps_the_order": true, "magnon_bandwidth_meV": 421, "fastest_magnon_speed_km_per_s": 130, "slowest_magnon_speed_km_per_s": 110, "mean_spins_with_what_they_induce_μB": {"V": 1.52}, "chief_couplings": [{"pair": "V–V", "distance_Å": 2.89, "neighbours": 2, "spins": "opposed", "J_meV": -89.7}, {"pair": "V–V", "distance_Å": 5.78, "neighbours": 2, "spins": "parallel", "J_meV": 3.9}, {"pair": "V–V", "distance_Å": 6.24, "neighbours": 6, "spins": "parallel", "J_meV": 12.6}, {"pair": "V–V", "distance_Å": 6.87, "neighbours": 12, "spins": "opposed", "J_meV": -1.0}]}, "measured": ["The measured magnetic order of its Pr atoms is antiferromagnetic, by magnetic measurements, on a polycrystal (Bie and Mar, Journal of Materials Chemistry, 2009). The calculation holds the 4f electrons of Pr in the core, and so leaves out their moments.", "A real order can be non-collinear, or repeat over a longer distance than any of the few arrangements that are calculated."], "ground_state": {"method": "r²SCAN", "program": "our DFT code", "energy_above_hull_meV_per_atom": 0, "magnetic_order_without_4f_moments": "antiferromagnetic"}, "notes_on_the_results": {"notes": ["In this calculation it is a metal. The 4f spins of Pr are left out, since those electrons are held in the core. So these results are for the other spins alone. In the real crystal the 4f spins couple to those, which can change the order, its temperature and its magnons, most where the other spins' own couplings are weak.", "All of one atom's couplings add up to: V +273 meV. In such a sum each counts as positive where it favours this order. The model fades them out between 12 and 24 Å, and each sum is of the faded ones, though the chief couplings are given whole. In the model, parallel spins lie 185 meV per spin above this order, with the structure held.", "In the model this order is stable against every small turn, so no spiral, canting or other order lies lower.", "The magnons are from linear spin-wave theory without anisotropy. The higher magnons would be broadened by the electrons' spin flips.", "The response is on a k-mesh of 576 points, with a smearing of 0.1 eV.", "A metal's distant couplings converge slowly. In our test on 142 metals of up to 16 atoms, by the force theorem, a k-mesh 1.5 times as fine, with the couplings faded out by 36 Å, changed the mean-field temperature by a median 1%. It changed those stiffnesses and magnon speeds that we would give as values by a median 3%, and one in ten by over 14%, and it reversed the order's stability against small turns in 9 of the metals."]}, "run_times": {"this_property": ["Our DFT code, r²SCAN single point (10 atoms, 5×5×5 k-mesh, spin-polarised, light settings): 12 s on 4 vCPUs (AMD EPYC).", "Our DFT code, r²SCAN single point with exchange couplings (10 atoms, 576 k-points, spin-polarised): 3.0 min on 8 vCPUs (Intel Xeon).", "UppASD, classical Heisenberg Monte Carlo temperature scan with the model's ground state and spin waves (2 spins and 622 couplings per cell, supercells of some thousands of spins): 4.3 min on 2 vCPUs (AMD EPYC).", "Together these used 33 vCPU-minutes."]}}